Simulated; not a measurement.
{"formula": "Sc4Ni3Ga16", "space_group": "P4/mmm", "property": "orbital make-up of the electronic states", "method": {"name": "r²SCAN, with Löwdin's projections of the states", "program": "our DFT code", "known_error": "In our tests on 61 crystals, our DFT code and VASP agreed within 0.05 eV on a centre and 1 point on a share nine times in ten, but another choice of orbitals often changes a share by 10 to 60% of itself, and typically moves a centre by 0.1 eV, or by 0.3 for an early metal's d and 0.7 for a metal's p."}, "notes": ["Our DFT code projects the states on free atoms' orbitals, made orthogonal by Löwdin's method, and our own script averages over energy, so counts and shares are approximate.", "A shell's centre is the mean energy of the middle 80% of its filled states, over all its element's atoms, and its marks are the means around their 10% and 90% points. Its count includes its share of the bonds, so a formally empty shell has one too.", "Energies are from the Fermi level, and states are counted down to −12 eV, or −17 for Sc 3d, Ga 4s and Ga 4p. A shell may have gaps between its marks, so its centre is a mean and needn't be a level. Weight in a distant band can pull a mark far out, and the centre too.", "Densities of states are of both spins, and are converged to about 5%, except beside narrow peaks and in dips. Those at the Fermi level are averaged over about 0.1 eV, so beside a steep edge they take in its tail.", "The rest of the states lies in shells that aren't named, such as most elements' outer s, or in no orbital, as between the atoms. Most metals' empty p shells aren't projected on, so their neighbours' counts and shares take in part of that weight.", "The d shell of Sc is wide enough to take in part of the neighbours' states, so its weight in the filled states and at the Fermi level can be too high."], "values": {"filled_shells": {"Sc 3d": {"electrons_per_atom": 2.0, "centre_eV": -2.56, "lower_mark_eV": -6.7, "upper_mark_eV": -0.6}, "Ni 3d": {"electrons_per_atom": 8.9, "centre_eV": -2.8, "lower_mark_eV": -4.1, "upper_mark_eV": -1.7}, "Ga 4s": {"electrons_per_atom": 1.1, "centre_eV": -7.08, "lower_mark_eV": -10.7, "upper_mark_eV": -2.9}, "Ga 4p": {"electrons_per_atom": 2.2, "centre_eV": -4.2, "lower_mark_eV": -9.1, "upper_mark_eV": -1.2}}, "states_at_the_fermi_level_per_eV_per_atom": 0.26, "mean_states_per_eV_per_atom_in_ranges_from_the_fermi_level": {"−1.5 to 0 eV": 0.29, "−0.3 to 0 eV": 0.21, "0 to 0.3 eV": 0.36, "0 to 1.5 eV": 0.45}, "shares_at_the_fermi_level_percent": {"Ga 4p": 36, "Sc 3d": 28, "Ga 4s": 16, "Ni 3d": 16, "the rest": 4}, "states_at_the_fermi_level_per_eV_per_atom_of_its_element": {"Sc 3d": 0.43, "Ni 3d": 0.32, "Ga 4s": 0.062, "Ga 4p": 0.13}}, "structure": {"cell": {"a": 5.89, "c": 10.624}, "sites": [["Sc", "4i", 0, 0.5, 0.1917], ["Ni", "1a", 0, 0, 0], ["Ni", "2e", 0, 0.5, 0.5], ["Ga", "2g", 0, 0, 0.2229], ["Ga", "2h", 0.5, 0.5, 0.198], ["Ga", "4j", 0.2811, 0.2811, 0], ["Ga", "8r", 0.2541, 0.2541, 0.3776]], "relaxed_in": "r²SCAN", "starting_structure": "a calculated one from the Alexandria database"}, "ground_state": {"method": "r²SCAN", "program": "our DFT code", "energy_above_hull_meV_per_atom": 8, "magnetic_order": "none"}, "notes_on_the_results": {"notes": ["Within 1.5 eV of the Fermi level the density of states, per eV and atom and averaged over about 0.1 eV, is highest (0.61) at the upper end of that range. Within 1.5 eV of the Fermi level it is lowest (0.19) at −0.25 eV."]}, "run_times": {"this_property": ["Our DFT code, r²SCAN single point with density of states (23 atoms, 144 k-points, 847-point k-mesh for the density of states): 2.3 min on 16 vCPUs (Intel Xeon)."]}}